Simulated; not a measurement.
{"formula": "CrVO3", "space_group": "P1", "property": "Bader charges", "method": {"name": "r²SCAN+U (U = 1 eV on Cr and 1 eV on V), with Bader's analysis of the density", "program": "our DFT code", "known_error": "In our tests on over 100 crystals, our DFT code's and VASP's mean charges of an element differed by 0.01 e in the median, and by about 0.3 e at most, in perchlorates, where our DFT code's match a calculation with all the electrons."}, "notes": ["A Bader charge is not an oxidation state: in a salt it's usually smaller, and in an alloy it also counts how the atoms share the space.", "Our own script averages the atoms' charges, and gives any maximum of the density on a bond between two like atoms of a non-metal or metalloid to those atoms.", "The remaining notes are on the crystal's structure and ground state.", "In our tests on oxides, the gap in r²SCAN with a U missed measured ones by 0.5 eV on average, and was about as often too wide as too narrow.", "r²SCAN+U can choose the wrong magnetic order, or give one to a crystal that really has none."], "values": {"mean_charges_e": {"Cr": 1.86, "V": 1.95, "O": -1.27}, "mean_basin_volumes_Å3": {"Cr": 7.7, "V": 7.8, "O": 11.4}}, "structure": {"cell": {"a": 4.99, "b": 5.422, "c": 7.393, "alpha": 83.19, "beta": 89.89, "gamma": 90.02}, "sites": [["Cr", "1a", 0, 0, 0], ["Cr", "1a", 0.0006, 0.0023, 0.5005], ["Cr", "1a", 0.5001, 0.89, 0.6952], ["Cr", "1a", 0.9984, 0.3944, 0.1951], ["V", "1a", 0.0018, 0.3955, 0.6958], ["V", "1a", 0.4982, 0.8985, 0.1982], ["V", "1a", 0.5004, 0.4969, 0.4956], ["V", "1a", 0.5029, 0.4994, 0.9963], ["O", "1a", 0.1538, 0.0416, 0.7508], ["O", "1a", 0.1547, 0.3469, 0.4407], ["O", "1a", 0.1932, 0.6978, 0.0948], ["O", "1a", 0.3027, 0.1999, 0.0943], ["O", "1a", 0.3477, 0.8553, 0.4447], ["O", "1a", 0.345, 0.5435, 0.7464], ["O", "1a", 0.6519, 0.852, 0.9444], ["O", "1a", 0.6569, 0.5458, 0.2529], ["O", "1a", 0.6957, 0.1925, 0.5983], ["O", "1a", 0.8056, 0.6983, 0.5997], ["O", "1a", 0.8453, 0.3508, 0.9465], ["O", "1a", 0.8523, 0.0474, 0.2507]], "relaxed_in": "r²SCAN+U (U = 1 eV on Cr and 1 eV on V)", "starting_structure": "a calculated one from the Materials Project"}, "ground_state": {"method": "r²SCAN+U", "program": "our DFT code", "energy_above_hull_meV_per_atom": 6, "magnetic_order": "antiferromagnetic"}, "run_times": {"this_property": ["Our DFT code, r²SCAN+U single point with Bader charges (40 atoms, 112 k-points, spin-polarised): 4.2 min on 16 vCPUs (AMD EPYC)."]}}